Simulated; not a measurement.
{"formula": "Ba5SrS6", "space_group": "C2/m", "property": "band gap", "method": {"name": "HSE06, without phonons or spin–orbit coupling, but for the values that name the coupling", "program": "dft", "known_error": "In our tests on 150 semiconductors to which it gave 1 to 4 eV, HSE06 missed the measured gap by 0.3 eV on average, and was up to about 1 eV too narrow in ionic ones."}, "notes": ["Coordinates of k are in the reciprocal axes of the conventional cell."], "values": {"band_gap_eV": 3.15, "gap_type": "indirect", "valence_top_at": "Γ", "conduction_bottom_at": "zone-boundary point k = (0, 1, 0)", "least_direct_gap_eV": 3.3, "least_direct_gap_at": "zone-boundary point k = (0.5, 0.5, −0.5)", "band_gap_with_spin_orbit_eV": 3.1}, "structure": {"cell": {"a": 7.757, "b": 13.432, "c": 7.753, "beta": 109.51}, "sites": [["Ba", "2a", 0, 0, 0], ["Ba", "4g", 0, 0.3328, 0], ["Ba", "4h", 0, 0.1666, 0.5], ["Sr", "2d", 0, 0.5, 0.5], ["S", "4i", 0.2572, 0, 0.7452], ["S", "8j", 0.2439, 0.3378, 0.7451]], "relaxed_in": "r²SCAN+rVV10", "starting_structure": "a calculated one from the Alexandria database"}, "ground_state": {"method": "r²SCAN+rVV10", "program": "dft", "energy_above_hull_meV_per_atom": 10, "band_gap_eV": 2.53, "magnetic_order": "none"}, "notes_on_the_results": {"notes": ["The gap with spin–orbit coupling is HSE06's, less the 0.05 eV that the coupling takes from the gap in r²SCAN on this structure."]}, "run_times": {"this_property": ["HSE06 single point with band energies, 2 runs (12 atoms, 3×3×3 k-mesh): 24 s (bands at 1 k-point) and 34 s (bands at 6 k-points) on 16 vCPUs (AMD EPYC).", "r²SCAN single point (12 atoms, 3×3×3 k-mesh): 9 s on 4 vCPUs (AMD EPYC).", "r²SCAN single point (12 atoms, 5×5×5 k-mesh): 12 s on 16 vCPUs (AMD EPYC).", "r²SCAN single point with band energies, 2 runs (12 atoms, 3×3×3 k-mesh): 10 s (bands at 81 k-points) and 13 s (bands at 45 k-points) on 16 vCPUs (AMD EPYC).", "r²SCAN single point with band energies (12 atoms, 3×3×3 k-mesh, bands at 11 k-points): 11 s on 4 vCPUs (AMD EPYC).", "r²SCAN+SOC single point with band energies (12 atoms, 3×3×3 k-mesh, with a search for the band edges over many further k-points): 14 s on 16 vCPUs (AMD EPYC).", "Together these used 30 vCPU-minutes.", "Of these, the runs added for a study of the band edges with spin–orbit coupling (methods run: r²SCAN, r²SCAN+SOC) used 14 vCPU-minutes.", "A calculation may also rest on runs that weren't added for it."]}}